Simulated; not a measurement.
{"formula": "Ti4AuGeN2", "space_group": "P-6m2", "property": "orbital make-up of the electronic states", "method": {"name": "r²SCAN, with Löwdin's projections of the states", "program": "our DFT code", "known_error": "In our tests on 61 crystals, our DFT code and VASP agreed within 0.05 eV on a centre and 1 point on a share nine times in ten, but another choice of orbitals often changes a share by 10 to 60% of itself, and typically moves a centre by 0.1 eV, or by 0.3 for an early metal's d and 0.7 for a metal's p."}, "notes": ["Our DFT code projects the states on free atoms' orbitals, made orthogonal by Löwdin's method, and our own script averages over energy, so counts and shares are approximate.", "A shell's centre is the mean energy of the middle 80% of its filled states, over all its element's atoms, and its marks are the means around their 10% and 90% points. Its count includes its share of the bonds, so a formally empty shell has one too.", "What a shell has below the lowest energy that is counted, as in the 2s bands of N, O and F, is left out, so its count can be short.", "Energies are from the Fermi level, and states are counted down to −12 eV, or −17 for Ge 4s. A shell may have gaps between its marks, so its centre is a mean and needn't be a level. Weight in a distant band can pull a mark far out, and the centre too.", "Densities of states are of both spins, and are converged to about 5%, except beside narrow peaks and in dips. Those at the Fermi level are averaged over about 0.1 eV, so beside a steep edge they take in its tail.", "The rest of the states lies in shells that aren't named, such as most elements' outer s, or in no orbital, as between the atoms. Most metals' empty p shells aren't projected on, so their neighbours' counts and shares take in part of that weight.", "These states are calculated without spin–orbit coupling, which would split Au 5d."], "values": {"filled_shells": {"Ti 3d": {"electrons_per_atom": 2.7, "centre_eV": -2.81, "lower_mark_eV": -6.4, "upper_mark_eV": -0.5}, "Au 5d": {"electrons_per_atom": 9.6, "centre_eV": -4.93, "lower_mark_eV": -6.2, "upper_mark_eV": -3.3}, "Ge 4s": {"electrons_per_atom": 1.5, "centre_eV": -9.2, "lower_mark_eV": -11.8, "upper_mark_eV": -5.1}, "Ge 4p": {"electrons_per_atom": 2.9, "centre_eV": -3.75, "lower_mark_eV": -8.0, "upper_mark_eV": -1.7}, "N 2p": {"electrons_per_atom": 4.1, "centre_eV": -5.75, "lower_mark_eV": -6.9, "upper_mark_eV": -4.7}}, "states_at_the_fermi_level_per_eV_per_atom": 0.43, "mean_states_per_eV_per_atom_in_ranges_from_the_fermi_level": {"−1.5 to 0 eV": 0.49, "−0.3 to 0 eV": 0.35, "0 to 0.3 eV": 0.73, "0 to 1.5 eV": 0.75}, "shares_at_the_fermi_level_percent": {"Ti 3d": 77, "Ge 4p": 5, "Au 5d": 5, "N 2p": 3, "the rest": 9}, "states_at_the_fermi_level_per_eV_per_atom_of_its_element": {"Ti 3d": 0.66, "Au 5d": 0.17, "Ge 4s": 0.015, "Ge 4p": 0.18, "N 2p": 0.046}}, "structure": {"cell": {"a": 3.028, "c": 13.129}, "sites": [["Ti", "2g", 0, 0, 0.3435], ["Ti", "2h", "1/3", "2/3", 0.17], ["Au", "1a", 0, 0, 0], ["Ge", "1d", "1/3", "2/3", 0.5], ["N", "2i", "2/3", "1/3", 0.2545]], "relaxed_in": "r²SCAN", "starting_structure": "a calculated one from the Open Quantum Materials Database"}, "ground_state": {"method": "r²SCAN", "program": "our DFT code", "energy_above_hull_meV_per_atom": 53, "magnetic_order": "none"}, "notes_on_the_results": {"notes": ["Within 1.5 eV of the Fermi level the density of states, per eV and atom and averaged over about 0.1 eV, is highest (1.04) at the upper end of that range. Within 1.5 eV of the Fermi level it is lowest (0.33) at −0.20 eV."]}, "run_times": {"this_property": ["Our DFT code, r²SCAN single point with density of states (8 atoms, 507 k-points, 3,125-point k-mesh for the density of states): 55 s on 4 vCPUs (AMD EPYC)."]}}